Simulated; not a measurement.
{"formula": "C18H32Cl2N12O4Zn", "space_group": "P-1", "property": "band gap under pressure", "method": {"name": "r²SCAN+rVV10, from cells of slightly less and more volume with the shape and atoms relaxed, at 0 K", "program": "dft", "known_error": "In our tests of r²SCAN on nine mostly stiff crystals without moments, the gap's dE/d ln V was on average 1.0 eV from the measured one and its dE/dP 7 meV per GPa, though a soft crystal's error per GPa can be many times that."}, "notes": ["Its molecules, chains or layers are only weakly bound to one another, so the modulus, and any slope per GPa, is rough.", "The remaining notes are on the crystal's structure and ground state.", "In a crystal of molecules, the gap in r²SCAN+rVV10 was typically 35 to 45% narrower than by G₀W₀ in our tests."], "caution": "Some of these results are doubtful; see the notes after them.", "structure": {"cell": {"a": 8.439, "b": 8.301, "c": 10.727, "alpha": 71.99, "beta": 80.18, "gamma": 67.61}, "sites": [["Zn", "1a", 0, 0, 0], ["C", "2i", 0.1082, 0.4823, 0.7666], ["C", "2i", 0.1297, 0.3329, 0.8715], ["C", "2i", 0.0695, 0.6514, 0.2389], ["C", "2i", 0.1628, 0.0775, 0.2116], ["C", "2i", 0.2538, 0.9153, 0.7613], ["C", "2i", 0.3046, 0.6679, 0.9176], ["C", "2i", 0.3124, 1.0443, 0.2638], ["C", "2i", 0.3641, 0.9022, 0.1105], ["C", "2i", 0.4202, 0.6295, 0.815], ["O", "2i", 0.0353, 0.8076, 0.5243], ["O", "2i", 0.3432, 0.6489, 0.4068], ["N", "2i", -0.0182, 0.7503, 0.133], ["N", "2i", 0.0187, 0.5097, 0.3013], ["N", "2i", 0.2017, 0.8472, 0.883], ["N", "2i", 0.196, 0.9882, 0.116], ["N", "2i", 0.3845, 0.7876, 0.717], ["N", "2i", 0.4387, 0.9342, 0.1975], ["H", "2i", 0.0289, 0.081, 0.5355], ["H", "2i", 0.035, 0.1588, 0.2371], ["H", "2i", 0.1707, 0.5805, 0.7342], ["H", "2i", 0.0636, 0.4117, 0.3846], ["H", "2i", 0.1463, 0.762, 0.4767], ["H", "2i", 0.2134, 0.2828, 0.9511], ["H", "2i", 0.1674, 0.6789, 0.2728], ["H", "2i", 0.2033, 0.054, 0.7039], ["H", "2i", 0.2868, 0.5792, 1.0121], ["H", "2i", 0.3588, 0.5219, 0.4509], ["H", "2i", 0.3384, 0.0849, 0.3421], ["H", "2i", 0.4342, 0.8189, 0.0453], ["H", "2i", 0.4371, 0.1284, 0.7786], ["H", "2i", 0.4385, 0.6741, 0.4268], ["H", "2i", 0.4521, 0.8031, 0.6273], ["H", "2i", 0.5193, 0.5068, 0.8009], ["Cl", "2i", 0.3534, 0.256, 0.5248]], "relaxed_in": "r²SCAN+rVV10", "starting_structure": "a measured one from the Crystallography Open Database"}, "values": {"gap_slope_with_pressure_meV_per_GPa": -78.2, "gap_slope_with_log_volume_eV": 0.95, "least_direct_gap_slope_with_log_volume_eV": 0.82, "hydrostatic_bulk_modulus_GPa": 12.1}, "ground_state": {"method": "r²SCAN+rVV10", "program": "dft", "energy_above_hull_meV_per_atom": 160, "band_gap_eV": 4.64, "magnetic_order": "none"}, "notes_on_the_results": {"notes": ["With 2% less and more volume (steps of 0.02 in ln V), and the shape and atoms relaxed, the pressure changes by +0.27 and −0.22 GPa, which is a bulk modulus of 12.1 GPa. Each 1% of volume changes a by 0.32%, b by 0.67% and c by 0.12%, and the angles too.", "The r²SCAN+rVV10 gap changes by −19 meV when squeezed and by +19 meV when stretched, so dE/d ln V is 0.95 eV and dE/dP is −78.2 meV per GPa.", "The least direct gap changes by −16 meV when squeezed and by +17 meV when stretched, so its dE/d ln V is 0.82 eV and its dE/dP is −68.0 meV per GPa.", "A slope of under 1 eV in the volume is within the method's error, so even its sign is unsure.", "The remaining notes are on the crystal's structure and ground state.", "The crystal's relaxation moved far from the starting structure.", "Its volume ends 9% smaller and its cell's b ends 9% shorter than in the measured structure from which it began. The calculation leaves out thermal and zero-point expansion."]}, "run_times": {"this_property": ["r²SCAN+rVV10 relaxation in a fixed cell, 11 runs (69 atoms, 75 k-points): from 25 s (1 step) to 2.1 min (6 steps) on 16 vCPUs, summing to 13 min.", "r²SCAN+rVV10 single point with band energies, 3 runs (69 atoms, 18 k-points): from 18 s (bands at 22 k-points) to 44 s (bands at 66 k-points) on 16 vCPUs (Intel Xeon), summing to 84 s.", "Together these used 3.8 vCPU-hours."]}}